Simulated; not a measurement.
{"material": "amorphous SiO₂/largely crystalline HfO₂ with an oxide layer of 75% Ca and 25% In", "family": "dipole layers between amorphous silica and largely crystalline hafnia", "design": {"dopant": "In", "codopant": "Ca", "share": 75}, "added_cations_1e14_per_cm2": {"Ca": 5.44, "In": 1.81}, "method": "Learned potentials made this structure. NEP89 quenched the two films, and PET-MAD relaxed them, and then, with every mass set to 25 u, melted the middle of the stack at 5000 K, held it at 3200 K for 4.5 ps, cooled it to 1400 K in 9 ps and then to 100 K, and relaxed it. r²SCAN at 500 eV (PAW, Γ point, dipole correction) then relaxed it for up to 12 steps, towards 0.12 eV/Å. Atoms tagged 0 stayed where the potentials put them, and those tagged 2 moved as one body. The undoped stacks' and crystalline oxides' values were calculated beforehand in the DFT code, with the same PAW files. A threshold shift is the vacuum step of a blank, which is the same stack with a layer of HfO₂, less this stack's.", "check_against_measurements": "This method missed its check: for six elements, differences between mean shifts were 0.32 V off, where 0.25 was allowed and predicting no change gives 0.44. That supports a large change's direction, and not its size. The other quantities are unchecked. No measured shift was compared for Ca. No measured shift was compared for In.", "limits": "There is no silicon channel, gate metal or fixed charge, and the layer was put at the interface by hand. The potentials have no explicit long-range electrostatics. PET-MAD's energies favour large dipoles more than r²SCAN's do, so it probably exaggerates differences between layers. The slab's free faces can set its gap. The melt's height is fixed by an assumed volume for each oxide, which the added thickness mostly repeats.", "note": "This is one small glass. Its step scatters from glass to glass by 0.6 to 1.2 V, depending on the layer, so only the mean of many is a prediction. A state's shares are as the DFT code divides it among the atoms, and another division would give other shares.", "zero_of_the_shifts": "The blank only adds HfO₂ to HfO₂, which should shift nothing, yet its vacuum step lies 0.26 ± 0.05 V from that of the stack with no layer, for an unknown cause. So the zero of these shifts is unsure by about that much, and those from the blank were mostly more negative than the measured ones.", "threshold_shift_of_all_cells_V": {"mean": -0.703, "standard_error": 0.071, "cells": 127, "mean_from_the_stack_with_no_layer": -0.442}, "r2SCAN": {"vacuum_step_hafnia_less_silica_eV": -0.762, "slab_gap_eV": 2.79, "highest_filled_state_shares": {"Si": 0.01, "O": 0.93, "Hf": 0.0, "In": 0.0, "Ca": 0.07}, "lowest_empty_state_shares": {"Si": 0.04, "O": 0.54, "Hf": 0.13, "In": 0.27, "Ca": 0.02}, "threshold_shift_V": -0.766, "largest_force_left_eV_per_angstrom": 0.24, "dopants": {"Ca": {"effective_coordination_number": 4.19, "oxygen_bond_angstrom": 2.314, "share_of_its_oxygens_on_Si": 0.8, "share_of_its_oxygens_on_Hf": 0.2}, "In": {"effective_coordination_number": 5.17, "oxygen_bond_angstrom": 2.152, "share_of_its_oxygens_on_Si": 0.36, "share_of_its_oxygens_on_Hf": 0.64}}, "Si_O_Si_bridges": 41, "oxygens_on_one_Si": 14, "O_O_bonds": 0}, "structure_from_the_learned_potentials": {"cell_angstrom": [10.5, 10.5, 29.0], "elements": "Si O O O O O O O O O Si O Si O O Si Si Si O O O O Si O O O O O Si O O Si O O O Si Si O O O O O O O O Si O Si O O Si Si Si O Si Si Si Si O O Si O O Si O O O Si O O Si O O O Hf Hf Hf O O Hf Hf O O O O Hf O O O Hf O O Hf O O O Hf O O Hf Hf Hf O Hf O O O O Hf O Hf O O O Hf Hf O O O O Hf O Hf O Hf O O O O Hf O O O O O O O Hf O O O O Hf Hf In O O Ca Ca Ca Ca O O O O O O In O Ca Ca", "tags": "10111111100010110000100100100100111111000100100010111111100011001100011121121111111122221112121212122121122122222111212221212212122211211121122211111111111111111", "positions_angstrom": [[4.517, 6.663, 12.645], [1.604, 3.578, 8.772], [8.988, 1.615, 9.921], [10.011, 2.606, 15.04], [3.796, 8.051, 12.894], [8.055, 9.729, 10.033], [5.372, 1.984, 13.904], [6.007, 4.384, 10.235], [5.519, 9.036, 10.535], [5.848, 6.997, 9.135], [1.526, 3.075, 7.239], [8.261, 9.441, 5.508], [2.855, 4.11, 13.496], [1.726, 1.472, 7.174], [10.047, 5.94, 11.62], [9.87, 6.62, 10.162], [8.939, 3.014, 6.154], [4.393, 4.19, 7.181], [9.164, 0.213, 7.631], [5.529, 4.785, 6.123], [1.817, 5.158, 10.69], [5.599, 0.946, 6.336], [9.341, 0.075, 6.013], [6.394, 0.647, 11.704], [7.541, 5.536, 7.692], [2.897, 3.779, 6.575], [9.023, 1.701, 12.699], [0.413, 10.182, 5.751], [8.28, 0.438, 8.951], [1.3, 4.778, 13.224], [4.138, 5.215, 8.414], [7.196, 8.347, 6.14], [10.307, 5.474, 9.079], [7.274, 8.796, 12.442], [0.594, 0.712, 11.247], [9.878, 1.735, 11.308], [1.694, 8.094, 8.933], [3.292, 3.145, 12.327], [1.435, 9.415, 7.991], [3.192, 10.084, 6.103], [8.231, 4.339, 5.451], [6.104, 0.79, 18.194], [5.116, 2.912, 7.877], [6.744, 0.899, 8.666], [8.343, 6.945, 9.92], [7.1, 5.345, 6.133], [7.702, 2.66, 7.178], [7.386, 6.855, 8.636], [3.006, 8.431, 9.803], [7.171, 6.848, 5.452], [1.418, 5.217, 9.118], [5.132, 5.616, 9.771], [6.05, 1.363, 15.238], [3.95, 5.361, 13.604], [4.182, 9.608, 9.866], [7.345, 7.645, 13.575], [6.85, 9.734, 11.176], [1.708, 10.411, 6.735], [7.702, 8.119, 7.67], [9.097, 1.572, 5.362], [8.596, 2.372, 14.169], [7.707, 3.667, 13.839], [4.488, 10.1, 8.332], [6.295, 1.896, 7.475], [0.417, 7.903, 9.985], [7.695, 1.275, 15.011], [5.653, 8.899, 6.158], [4.717, 10.113, 6.723], [10.487, 3.394, 6.665], [1.905, 6.577, 8.314], [0.621, 4.743, 11.752], [4.355, 6.187, 11.096], [4.702, 6.003, 23.638], [1.105, 5.82, 19.866], [10.326, 9.523, 18.124], [6.141, 9.506, 22.111], [2.503, 4.276, 19.378], [5.741, 2.596, 16.28], [9.04, 7.697, 17.74], [7.648, 0.68, 19.505], [2.586, 7.875, 19.36], [8.885, 7.12, 13.711], [6.384, 2.642, 19.948], [6.376, 6.051, 20.033], [2.261, 6.005, 23.586], [0.891, 2.506, 22.106], [9.953, 9.505, 23.637], [5.026, 0.756, 21.82], [3.977, 4.423, 17.925], [5.305, 2.763, 18.212], [6.467, 9.471, 20.04], [10.275, 7.756, 21.823], [2.387, 0.732, 19.506], [5.028, 7.754, 21.824], [3.582, 2.343, 19.256], [10.277, 4.256, 21.822], [9.178, 7.722, 15.634], [2.261, 2.506, 23.579], [6.384, 7.713, 17.982], [8.807, 4.254, 23.214], [6.144, 2.505, 22.116], [7.814, 4.306, 19.546], [9.953, 6.005, 23.637], [7.7, 7.818, 19.502], [1.167, 0.787, 17.844], [5.027, 4.254, 21.823], [2.302, 0.753, 21.624], [3.6, 6.077, 19.802], [0.892, 6.006, 22.111], [2.261, 9.509, 23.584], [3.555, 4.253, 23.212], [7.512, 2.508, 23.593], [7.555, 4.251, 21.63], [3.604, 9.738, 19.047], [5.092, 6.1, 18.441], [10.329, 5.997, 18.26], [7.554, 0.76, 21.63], [1.108, 2.543, 19.94], [7.554, 7.755, 21.63], [4.702, 9.504, 23.635], [3.555, 0.753, 23.209], [9.206, 4.183, 18.009], [6.141, 6.004, 22.113], [3.872, 7.607, 17.754], [3.556, 7.754, 23.213], [7.511, 9.508, 23.584], [10.225, 9.359, 16.024], [2.305, 4.257, 21.625], [1.147, 9.552, 19.929], [8.806, 7.754, 23.213], [9.955, 2.504, 23.634], [10.275, 0.754, 21.819], [8.894, 6.074, 19.704], [10.283, 6.026, 16.097], [4.702, 2.502, 23.638], [0.103, 3.266, 11.33], [9.109, 0.816, 17.96], [10.223, 2.465, 18.421], [7.512, 6.006, 23.586], [7.227, 8.109, 15.156], [1.161, 4.139, 17.764], [2.304, 7.755, 21.629], [0.892, 9.505, 22.11], [8.807, 0.755, 23.214], [5.211, 9.431, 17.557], [1.053, 7.761, 18.102], [2.247, 10.464, 13.757], [1.018, 0.68, 15.266], [5.838, 4.32, 14.775], [4.403, 10.36, 13.315], [2.344, 2.058, 10.719], [5.323, 10.45, 15.65], [6.106, 6.578, 13.24], [8.929, 9.466, 19.599], [2.547, 3.55, 14.994], [8.86, 2.478, 19.862], [3.5, 0.19, 10.834], [0.699, 4.288, 15.54], [6.477, 4.496, 18.02], [6.191, 2.784, 11.848], [1.779, 9.34, 12.016]]}, "structure_after_r2SCAN": {"cell_angstrom": [10.5, 10.5, 29.0], "elements": "Si O O O O O O O O O Si O Si O O Si Si Si O O O O Si O O O O O Si O O Si O O O Si Si O O O O O O O O Si O Si O O Si Si Si O Si Si Si Si O O Si O O Si O O O Si O O Si O O O Hf Hf Hf O O Hf Hf O O O O Hf O O O Hf O O Hf O O O Hf O O Hf Hf Hf O Hf O O O O Hf O Hf O O O Hf Hf O O O O Hf O Hf O Hf O O O O Hf O O O O O O O Hf O O O O Hf Hf In O O Ca Ca Ca Ca O O O O O O In O Ca Ca", "tags": "10111111100010110000100100100100111111000100100010111111100011001100011121121111111122221112121212122121122122222111212221212212122211211121122211111111111111111", "positions_angstrom": [[4.558, 6.756, 12.524], [1.604, 3.578, 8.772], [9.012, 1.653, 9.894], [10.03, 3.067, 14.936], [3.767, 8.097, 12.795], [8.042, 9.755, 10.054], [5.432, 2.12, 13.495], [6.132, 4.474, 10.129], [5.487, 9.053, 10.503], [5.848, 6.997, 9.135], [1.526, 3.075, 7.239], [8.261, 9.441, 5.508], [3.023, 4.268, 13.446], [1.726, 1.472, 7.174], [10.047, 5.918, 11.607], [9.863, 6.615, 10.155], [8.939, 3.014, 6.154], [4.393, 4.19, 7.181], [9.164, 0.213, 7.631], [5.529, 4.785, 6.123], [1.838, 5.284, 10.586], [5.599, 0.946, 6.336], [9.341, 0.075, 6.013], [6.25, 0.917, 11.28], [7.541, 5.536, 7.692], [2.897, 3.779, 6.575], [8.896, 2.046, 12.622], [0.413, 10.182, 5.751], [8.28, 0.438, 8.951], [1.477, 5.072, 13.132], [4.138, 5.215, 8.414], [7.196, 8.347, 6.14], [10.266, 5.458, 9.062], [6.926, 9.302, 12.543], [0.5, 0.754, 11.397], [9.858, 1.847, 11.303], [1.683, 8.054, 8.874], [3.262, 3.372, 12.19], [1.435, 9.415, 7.991], [3.192, 10.084, 6.103], [8.231, 4.339, 5.451], [6.072, 1.535, 17.761], [5.116, 2.912, 7.877], [6.744, 0.899, 8.666], [8.337, 6.96, 9.923], [7.1, 5.345, 6.133], [7.702, 2.66, 7.178], [7.386, 6.855, 8.636], [3.042, 8.31, 9.688], [7.171, 6.848, 5.452], [1.38, 5.226, 9.042], [5.137, 5.624, 9.731], [5.985, 1.845, 14.952], [4.139, 5.492, 13.612], [4.125, 9.551, 9.819], [7.329, 7.947, 13.311], [6.73, 9.951, 11.052], [1.708, 10.411, 6.735], [7.702, 8.119, 7.67], [9.097, 1.572, 5.362], [8.608, 2.801, 14.103], [7.806, 4.137, 13.743], [4.488, 10.1, 8.332], [6.295, 1.896, 7.475], [0.415, 7.878, 9.93], [7.649, 1.792, 14.958], [5.653, 8.899, 6.158], [4.717, 10.113, 6.723], [10.487, 3.394, 6.665], [1.836, 6.559, 8.182], [0.736, 4.824, 11.699], [4.329, 6.15, 11.044], [4.612, 6.702, 23.148], [1.054, 6.539, 19.402], [10.256, 10.195, 17.638], [6.05, 10.205, 21.621], [2.444, 4.948, 18.943], [5.531, 3.2, 15.78], [9.007, 8.329, 17.26], [7.61, 1.364, 19.028], [2.478, 8.531, 18.931], [8.964, 7.863, 13.194], [6.283, 3.407, 19.461], [6.312, 6.684, 19.536], [2.17, 6.704, 23.096], [0.8, 3.204, 21.616], [9.862, 10.203, 23.147], [4.936, 1.454, 21.33], [3.884, 5.114, 17.48], [5.198, 3.443, 17.732], [6.364, 10.149, 19.515], [10.184, 8.454, 21.333], [2.287, 1.421, 19.044], [4.937, 8.452, 21.334], [3.498, 3.02, 18.789], [10.186, 4.954, 21.332], [9.301, 8.267, 15.182], [2.17, 3.204, 23.089], [6.324, 8.347, 17.539], [8.716, 4.952, 22.724], [6.053, 3.203, 21.626], [7.722, 4.991, 19.034], [9.862, 6.703, 23.147], [7.655, 8.464, 19.017], [1.108, 1.446, 17.37], [4.936, 4.952, 21.333], [2.211, 1.451, 21.134], [3.537, 6.742, 19.386], [0.801, 6.704, 21.621], [2.17, 10.207, 23.094], [3.464, 4.951, 22.722], [7.421, 3.206, 23.103], [7.464, 4.949, 21.14], [3.518, 10.415, 18.698], [4.987, 6.781, 17.988], [10.285, 6.663, 17.808], [7.463, 1.459, 21.14], [1.009, 3.22, 19.452], [7.463, 8.453, 21.14], [4.611, 10.202, 23.145], [3.464, 1.452, 22.719], [9.124, 4.87, 17.492], [6.05, 6.702, 21.623], [3.787, 8.297, 17.37], [3.465, 8.452, 22.723], [7.42, 10.207, 23.094], [10.229, 9.986, 15.565], [2.214, 4.955, 21.135], [1.044, 10.237, 19.452], [8.715, 8.453, 22.723], [9.864, 3.202, 23.144], [10.184, 1.453, 21.329], [8.841, 6.732, 19.242], [10.38, 6.633, 15.624], [4.611, 3.201, 23.148], [0.234, 3.319, 11.341], [9.052, 1.468, 17.511], [10.136, 3.134, 17.901], [7.421, 6.704, 23.096], [7.256, 7.97, 14.952], [1.104, 4.833, 17.35], [2.213, 8.453, 21.139], [0.801, 10.204, 21.62], [8.716, 1.453, 22.724], [5.155, 10.1, 17.351], [0.994, 8.429, 17.628], [2.447, 10.736, 13.558], [1.298, 1.305, 14.915], [6.324, 5.238, 14.915], [4.576, 10.514, 13.11], [2.35, 1.999, 10.83], [5.314, 10.922, 15.431], [6.212, 6.789, 12.903], [8.839, 10.121, 19.112], [2.498, 3.653, 14.861], [8.774, 3.177, 19.345], [3.371, 0.083, 10.773], [0.745, 4.794, 15.208], [6.406, 5.178, 17.417], [6.496, 3.021, 11.749], [1.799, 9.384, 12.094]]}, "run_times": ["melt and quench of 2 cells with the learned potential PET-MAD, 64 runs (161 atoms): 2,178 to 7,550 s each on 4 vCPUs (AMD EPYC, Intel Xeon).", "r²SCAN relaxation, 127 runs (161 atoms): 115 to 838 s each on 16 vCPUs (AMD EPYC, Intel Xeon).", "HSE06 single point, 4 runs (161 atoms): 594 to 730 s each on 16 vCPUs (AMD EPYC)."]}